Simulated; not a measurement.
{"formula": "Mn2FeC", "space_group": "P2_1/c", "property": "magnetocrystalline anisotropy and orbital moments", "method": {"name": "r²SCAN with spin–orbit coupling, in the projected form, by second variation, summed by tetrahedra, without the spins' canting", "program": "dft", "known_error": "On 20 ferromagnetic metals in our tests, given their measured structures and orders, it had the measured easy direction for 16 and the anisotropy constant within a factor of two for 10, but another order can reverse its sign. r²SCAN has no unique form for spins that can tilt. On 60 random magnets with small cells, in the DFT code but with smearing, older PAW data and coarser k-meshes, the spin–orbit part in its multicollinear form, which we trust less, differed from the projected form's by a median of 21%, and had the other sign for 6."}, "notes": ["These values belong to the calculated collinear order, which may well not be the real one, and another order would have others.", "The anisotropy field is 2K/M, the magnetic hardness is √(K/μ₀M²), and the bound on the energy product is for a coercivity as large as that field.", "The remaining notes are on the crystal's structure and ground state.", "r²SCAN puts the magnetic metals Cr, Fe and Co too low in energy beside many of their compounds, so one that has been made can seem unstable, most of all where that element is among its competing phases.", "A non-collinear magnetic order, of which none was calculated, may be lower.", "r²SCAN can give a metal moments that are too large, or that the real one lacks, and can choose the wrong order."], "structure": {"cell": {"a": 4.642, "b": 5.137, "c": 8.28, "beta": 123.3}, "sites": [["Mn", "4e", 0.1124, 0.1917, 0.4435], ["Mn", "4e", 0.2535, 0.6733, 0.4207], ["Fe", "4e", 0.431, 0.0465, 0.2541], ["C", "4e", 0.1845, 0.1261, 0.7336]], "relaxed_in": "r²SCAN", "starting_structure": "a calculated one from the Open Quantum Materials Database"}, "values": {"anisotropy_constant_MJ_per_m3": 0.38, "anisotropy_energy_meV_per_magnetic_atom": 0.032, "easy_axis": "[1 0 −0.31]", "hard_axis": "[302]", "direction_is_clear_of_the_k_point_error": true, "anisotropy_field_T": 1.7, "magnetic_hardness_parameter": 1.21, "bound_on_the_energy_product_kJ_per_m3": 64, "spin_magnetisation_T": 0.57, "orbital_moments_μB": {"spins along [1 0 −0.31]": {"Mn2": 0.011, "Mn1": 0.014, "Fe": 0.041}, "spins along b": {"Mn2": 0.008, "Mn1": 0.011, "Fe": 0.044}}}, "ground_state": {"method": "r²SCAN", "program": "dft", "energy_above_hull_meV_per_atom": 121, "magnetic_order": "ferrimagnetic"}, "notes_on_the_results": {"notes": ["In the calculated order, spins are opposed in all of the Mn1–Mn2 pairs at 2.52 Å and in none of the Fe–Mn1 pairs at 2.54 Å. An element's sites are numbered as they come in the structure. The real crystal's pattern can be another.", "Spin–orbit coupling is added to the collinear state by second variation. In r²SCAN the spin moments within atomic spheres are Mn2 −2.69, Mn1 2.85, Fe 1.97 μB. The magnetic atoms are taken to be those of Mn2, Mn1 and Fe.", "The easiest direction is [1 0 −0.31]. Spins along b cost 0.0323 meV per magnetic atom more, and along [302], the hardest, 0.0465. The barrier between the first two is K = 0.376 MJ/m³, to within about 0.010 from the k-points and how they are summed.", "In meV per magnetic atom, the energy along b less that along [1 0 −0.31] is made of +0.056 from spin–orbit coupling in second variation with smearing, +0.000 from removing the smearing and −0.024 from the dipolar fields between the atoms (without a sample's shape). Half the change in each element's spin–orbit energy is Mn +0.023, Fe +0.031, C +0.000. That splits what two elements cause together equally between them, and would add up to the first part if second order were exact.", "Orbital moments are means over a site's atoms, projected on orthogonalised (Löwdin) atomic orbitals, in second variation, and positive where parallel to the atom's spin.", "The dipolar part is summed over the spin density of the run without spin–orbit coupling. It leaves out each atom's field on itself, taking an atom to be all the points that lie nearest to it. With touching spheres as the atoms, it would be −0.021 meV per magnetic atom, in place of −0.024.", "In its projected form, r²SCAN sees the spin density only along the direction that is being tested, so a tilt of the spins away from that direction has no exchange field. Symmetry lets the spins cant when they lie along some of these directions. The projected form leaves out the energy of that canting, which can exceed the whole anisotropy, and reverse its sign.", "The finest k-mesh has 2,048 points. The directions' energies are summed on it by tetrahedra, which have no smearing but converge more slowly with the k-mesh. The density, the spin and orbital moments and the elements' shares have a Gaussian smearing of 0.1 eV. The PAW data and the cutoff, of 561 eV, are the defaults of the DFT code.", "The anisotropy is for 0 K, and includes the dipolar energy. We haven't tested the orbital moments against measurements. The anisotropy belongs to the distorted crystal, and can be quite different in space group Pnma, with which the relaxation began.", "The remaining notes are on the crystal's structure and ground state.", "The crystal's relaxation began in space group Pnma with 16 atoms in the primitive cell, and didn't keep that symmetry."]}, "run_times": {"this_property": ["r²SCAN single point (16 atoms, 256 k-points, spin-polarised): 37 s on 8 vCPUs (Intel Xeon).", "NumPy and SciPy, dipolar sum over the spin density: 5 s on 8 vCPUs (Intel Xeon).", "r²SCAN single point with force-theorem magnetic anisotropy, continued from the converged state (16 atoms, 256 k-points, 2,048-point k-mesh for the non-self-consistent bands, spin-polarised): 6.1 min on 8 vCPUs (Intel Xeon).", "Together these used 54 vCPU-minutes."]}}